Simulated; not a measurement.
{"formula": "Au4Sn2GeBi", "space_group": "I4/mmm", "property": "plasma frequency and Fermi velocity", "method": {"name": "r²SCAN", "program": "The DFT code and BoltzTraP2 26.3.1", "known_error": "In our tests on 28 metals, its plasma frequencies missed the measured ones by 13% in the median and were mostly too high, most of all in the magnets Fe and FeSn, at 1.7 and 2.6 times the measured."}, "notes": ["BoltzTraP2 interpolated the bands from 1229 irreducible k-points. The sums over the Fermi surface are at 300 K, without spin–orbit coupling. The plasma frequency is Drude's, unscreened. All electrons are taken to have one mean free path λ, which isn't calculated. Correlations that make electrons heavier are left out."], "values": {"plasma_frequency_eV": 8.32, "rms_fermi_velocity_1e5_m_per_s": 11.8, "resistivity_times_mean_free_path_1e-16_ohm_m2": 8.94, "lowest_plasma_frequency_eV": 8.21, "highest_plasma_frequency_eV": 8.55, "resistivity_times_mean_free_path_along_best_axis_1e-16_ohm_m2": 8.61, "resistivity_times_mean_free_path_along_worst_axis_1e-16_ohm_m2": 9.12}, "structure": {"cell": {"a": 5.699, "c": 11.253}, "sites": [["Au", "4c", 0, 0.5, 0], ["Au", "4e", 0, 0, 0.2317], ["Sn", "4d", 0, 0.5, 0.25], ["Ge", "2a", 0, 0, 0], ["Bi", "2b", 0, 0, 0.5]], "relaxed_in": "r²SCAN", "starting_structure": "a calculated one from the Alexandria database"}, "ground_state": {"method": "r²SCAN", "program": "dft", "energy_above_hull_meV_per_atom": 91, "magnetic_order": "none"}, "notes_on_the_results": {"notes": ["The plasma frequency is 8.21 eV in the ab plane and 8.55 along c, with a root mean square of 8.32. On their own k-mesh, these sums have 0.44 states per eV and atom at the Fermi level.", "The resistivity times λ is 9.12 × 10⁻¹⁶ Ω m² in the ab plane and 8.61 along c, with a harmonic mean of 8.94.", "The remaining notes are on the crystal's structure and ground state.", "The crystal's relaxation began in space group Fmmm with 8 atoms in the primitive cell, and ended within 0.03 Å of the higher symmetry of space group I4/mmm."]}, "run_times": {"this_property": ["r²SCAN single point with band energies (8 atoms, 245 k-points, bands at 79 k-points): 38 s on 4 vCPUs (Intel Xeon).", "r²SCAN single point with band energies, 6 runs (8 atoms, 245 k-points): from 10 s (bands at 183 k-points) to 35 s (bands at 1,229 k-points) on 16 vCPUs (AMD EPYC), summing to 2.1 min.", "BoltzTraP2, band interpolation and Boltzmann transport, 4 runs (8 atoms, 6 bands): from 11 s (79 irreducible k-points) to 20 s (1,229 irreducible k-points) on 4 vCPUs (AMD EPYC), summing to 55 s.", "Together these used 39 vCPU-minutes."]}}